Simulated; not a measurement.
{"formula": "YbNiC2", "space_group": "Amm2", "property": "Bader charges", "method": {"name": "r²SCAN, with Bader's analysis of the density", "program": "our DFT code", "known_error": "In our tests on over 100 crystals, our DFT code's and VASP's mean charges of an element differed by 0.01 e in the median, and by about 0.3 e at most, in perchlorates, where our DFT code's match a calculation with all the electrons."}, "notes": ["A Bader charge is not an oxidation state: in a salt it's usually smaller, and in an alloy it also counts how the atoms share the space.", "Our own script averages the atoms' charges, and gives any maximum of the density on a bond between two like atoms of a non-metal or metalloid to those atoms.", "Electrons between the atoms, as in an electride, count as an atom's unless the density has a maximum there.", "The values leave out spin–orbit coupling.", "The remaining notes are on the crystal's structure and ground state.", "r²SCAN binds trivalent Yb too weakly, by about 0.6 eV for each Yb atom beyond its usual error, and divalent YbCl₂ by 0.4, in our tests against measurement. It also puts Yb's filled 4f levels too high, which narrows the gap of a compound of divalent Yb or closes it."], "caution": "The crystal's structure or ground state is in some doubt; see the notes after the results.", "structure": {"cell": {"a": 3.549, "b": 4.493, "c": 5.982}, "sites": [["Yb", "2a", 0, 0, 0], ["Ni", "2b", 0.5, 0, 0.3834], ["C", "4e", 0.5, 0.1499, 0.6942]], "relaxed_in": "r²SCAN", "starting_structure": "a calculated one from the Materials Project"}, "values": {"mean_charges_e": {"Yb": 1.61, "Ni": 0.16, "C": -0.89}, "mean_basin_volumes_Å3": {"Yb": 13.7, "Ni": 12.4, "C": 10.8}}, "ground_state": {"method": "r²SCAN", "program": "our DFT code", "energy_above_hull_meV_per_atom": 0, "magnetic_order": "ferromagnetic", "kind_of_order_is_decided_in_this_method": false}, "notes_on_the_results": {"notes": ["The remaining notes are on the crystal's structure and ground state.", "The magnetic order is undecided, since the lowest states are too close to rank with confidence. DFT often gives a metal weak moments that the real one lacks, so this one's may not be real.", "Spin–orbit coupling takes the ground state's density of states at the Fermi level from 1.19 to 1.49 per eV per atom. So large a change may come from a sharp peak, and is then unreliable.", "Spin–orbit coupling takes the ground state's largest spin moment from 0.33 to 0.22 μB."]}, "run_times": {"this_property": ["Our DFT code, r²SCAN single point with Bader charges (4 atoms, 4,992 k-points, spin-polarised): 1.7 min on 16 vCPUs (AMD EPYC)."]}}